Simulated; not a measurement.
{"formula": "Na3WF7", "space_group": "Cm", "property": "orbital make-up of the electronic states", "method": {"name": "r²SCAN+U (U = 3 eV on W), with Löwdin's projections of the states", "program": "our DFT code", "known_error": "In our tests on eleven compounds of Cr to Ni, VASP's U, which acts on other orbitals than our DFT code's, gave the d states 1 to 9 points more of the valence edge, in one made the lowest empty state another band's, and moved the d states' centre up by up to 0.4 eV and the anion's p down by up to 0.6 in the five where those were compared, while another choice of orbitals often changes a share by 10 to 60% of itself."}, "notes": ["Our DFT code projects the states on free atoms' orbitals, made orthogonal by Löwdin's method, and our own script averages over energy, so counts and shares are approximate.", "A shell's centre is the mean energy of the middle 80% of its filled states, over all its element's atoms, and its marks are the means around their 10% and 90% points. Its count includes its share of the bonds, so a formally empty shell has one too.", "What a shell has below the lowest energy that is counted, as in the 2s bands of N, O and F, is left out, so its count can be short.", "Energies are from the valence-band top, and states are counted down to −12 eV. A shell may have gaps between its marks, so its centre is a mean and needn't be a level. Weight in a distant band can pull a mark far out, and the centre too.", "The U lowers the filled states of the shell that it acts on and raises the empty ones, so these figures depend on its size.", "The shares of the highest filled and the lowest empty state are means over any states that are degenerate with them. Those within 0.3 eV can differ, since a flatter band nearby can outweigh that state.", "The rest of the states lies in shells that aren't named, such as most elements' outer s, or in no orbital, as between the atoms. Most metals' empty p shells aren't projected on, so their neighbours' counts and shares take in part of that weight.", "These states are calculated without spin–orbit coupling, which would split W 5d.", "The remaining notes are on the crystal's structure and ground state.", "The gap in r²SCAN+U may be too narrow, but a U on Mo or W can also open a gap in a crystal that is really a metal.", "The magnetic orders were compared without spin–orbit coupling, which is strong on W, and can change which is lowest.", "r²SCAN+U can choose the wrong magnetic order, or give one to a crystal that really has none."], "caution": "The crystal's structure or ground state is in some doubt; see the notes after the results.", "values": {"filled_shells": {"W 5d": {"electrons_per_atom": 3.3, "centre_eV": -3.81, "lower_mark_eV": -6.6, "upper_mark_eV": 0.0}, "F 2p": {"electrons_per_atom": 5.7, "centre_eV": -4.62, "lower_mark_eV": -6.3, "upper_mark_eV": -3.4}}, "shares_within_0.3_eV_of_the_valence_band_top_percent": {"W 5d": 65, "F 2p": 32, "the rest": 3}, "shares_within_0.3_eV_of_the_conduction_band_bottom_percent": {"W 5d": 72, "F 2p": 19, "the rest": 8}, "shares_of_the_highest_filled_state_percent": {"W 5d": 64, "F 2p": 33, "the rest": 2}, "shares_of_the_lowest_empty_state_percent": {"W 5d": 73, "F 2p": 19, "the rest": 8}, "other_spins_edge_below_the_valence_band_top_eV": 2.96, "other_spins_edge_above_the_conduction_band_bottom_eV": 0.24, "top_and_bottom_have_opposite_spins": false}, "structure": {"cell": {"a": 7.501, "b": 7.772, "c": 6.09, "beta": 124.03}, "sites": [["Na", "2a", 0, 0, 0], ["Na", "4b", 0.0264, 0.2718, 0.5683], ["W", "2a", 0.4753, 0, 0.0315], ["F", "2a", 0.1485, 0, 0.7601], ["F", "2a", 0.3575, 0, 0.2674], ["F", "2a", 0.6585, 0, 0.8812], ["F", "4b", 0.1766, 0.3318, 0.3098], ["F", "4b", 0.3952, 0.2304, 0.8357]], "relaxed_in": "r²SCAN+U (U = 3 eV on W)", "starting_structure": "a calculated one from the Alexandria database"}, "ground_state": {"method": "r²SCAN+U", "program": "our DFT code", "energy_above_hull_meV_per_atom": 0, "magnetic_order": "ferromagnetic", "kind_of_order_is_decided_in_this_method": false}, "notes_on_the_results": {"notes": ["The remaining notes are on the crystal's structure and ground state.", "The magnetic order is undecided, since the lowest states are too close to rank with confidence.", "The gap depends on the order: in r²SCAN+U and on the same k-points, another state, with opposed spins and no net moment, has a gap that is 0.05 eV wider.", "The electrons with a U may settle in several states, and this is the lowest that a search found in this cell."]}, "run_times": {"this_property": ["Our DFT code, r²SCAN+U single point with density of states (11 atoms, 5×5×5 k-mesh, 1,584-point k-mesh for the density of states, spin-polarised): 1.9 min on 16 vCPUs (Intel Xeon)."]}}